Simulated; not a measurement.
{"defect": "a vacancy of O", "passivant": "F", "place": "1.2 Å into the amorphous Al₂O₃ from interface 1, amorphous InGaZnO₄ under amorphous Al₂O₃", "stack": "amorphous Al₂O₃ on amorphous InGaZnO₄", "series": ["the passivants of one O vacancy (at O101, a vacancy of O) in a stack of amorphous Al₂O₃ on amorphous InGaZnO₄, by the passivant", "F at the O vacancy of amorphous Al₂O₃ in a stack of amorphous Al₂O₃ on amorphous InGaZnO₄, by its depth at interface 1, amorphous InGaZnO₄ under amorphous Al₂O₃", "F, at the vacancy that O101 leaves in a stack of amorphous Al₂O₃ on amorphous InGa₃Zn₂O₈, and in stacks made from the same glass, by the channel's share of In among In and Ga"], "model": "The clean cell has 270 atoms and is 11.0 × 11.0 Å in the plane. It repeats 14 Å of amorphous InGaZnO₄ and 11 Å of amorphous Al₂O₃, with no vacuum. The periodic stack has 14 Å of amorphous InGaZnO₄ and 11 Å of amorphous Al₂O₃, with two abrupt interfaces and no hydrogen. Both glasses were melted and quenched together, with walls to keep their cations from mixing, on the learned potential NEP89, and then annealed on the learned potential PET-MAD, while a restraint kept the layers from polarising along the normal. This one was chosen from 8 that r²SCAN relaxed, by their energies, gaps, built-in fields and odd coordinations. r²SCAN aged it by keeping whichever of 630 local disturbances lowered it, and relaxed its atoms and its period at a fixed area. The disorder of so small a cell leaves a built-in field of about 0.4 V/nm in the amorphous InGaZnO₄, in r²SCAN. It is one model of many possible local structures.", "method": "Plane-wave PAW DFT in our DFT code, with waves that fade out about a cutoff of 510 eV and end at 561, the one k-point (¼, ¼, ¼) and 0.01 eV of Gaussian smearing. The meta-GGA r²SCAN and the screened hybrid HSE06 each relaxed all the atoms, at a fixed lattice. The learned potential PET-MAD, which knows no charge, relaxed 58 starts of the bare defect and 48 with the passivant, and proposed their forms. Rough neutral single points, and then the relaxed states' orbitals, suggested which charges could be stable with the Fermi level between about 0.0 and 4.2 eV on HSE06's scale below. No charge past ±4 was tried, nor past ±2 in a cell that differs from the clean one only by an O atom or an added H. r²SCAN relaxed the likeliest forms, and any that were built by rule, with the charge +2, +1 or 0 when bare and +1 or 0 with the passivant. In each charge that the bare defect or the passivated one held, it also relaxed any new form among the lowest two that another learned potential found from those forms and 32 or more distortions. For the bare and the passivated defect that search had two rounds, whose starts and forms are counted together, repeats included. The second had more and other distortions, and handed up to twice as many forms to r²SCAN. HSE06 relaxed the lowest of them, and further starts. Each charge's lowest state was then solved again with a free spin and a search for lower electronic states. A charge counts only if it stays at the defect, and its periodic images are removed by this study's own solution of Komsa and Pasquarello's model for layered dielectrics. The single points are only of the charges that HSE06 holds. So small a cell can't show a shallow level. A layer's band edges are calculated apart, in the same functional on a k-mesh, and lined up by the potential at its inner atoms. They are the bulk material's, and lack a thin layer's confinement, though a monolayer's are those of the lone sheet. A crystal's have r²SCAN's shift from spin–orbit coupling, which nothing else has, and a glass's lie in the tails of its bands. No energy has vibrations or temperature.", "known_errors": "Against 10 measured activation energies of H₂'s reaction with dangling bonds and of the H's loss, with zero-point terms, HSE06 was 0.35 eV off on average (16% of their size). That missed our marks, but beat predicting no change between like cases. The others' mean misses were: HISS 0.36 eV (17%), r²SCAN 0.39 eV (18%). At the Si and Ge of a channel, its barriers counted from H₂ in the gas were on average 0.33 eV too low (21%), and its energies to free an H atom 0.48 eV too high (18%). Some of the measured barriers count from H₂ dissolved in the oxide, which could move that first error by 0.1 eV (6%) either way. Those are all in Si, SiGe, SiC or SiO₂, and no other material's, passivant's or step's energy was checked. r²SCAN's anharmonic X–H stretches were on average 2.6% from 12 measured ones, some of them on free surfaces. That failed our check, as it did no better between like cases than predicting no change. Against 10 measured levels of dangling bonds at Si and SiC under SiO₂, HSE06 was 0.58 eV off on average (28% of the gap). That failed our check, as it did no better between like cases than predicting no change. On Si its +1/0 levels were on average 0.31 eV too low (28%), and its 0/−1 levels 0.13 eV too high (12%). On SiC those of a C adatom over a second-layer C, which may not be the measured centre, were 2.01 eV too high (62%). Against 46 measured levels of main-group defects in bulk crystals, placed in the middle of such stacks' channels, HSE06 gave a value for 43, and was 0.13 eV off on average (7% of the gap). That missed our marks, but beat predicting no change between like cases. Against 24 measured levels of transition metals placed likewise, HSE06 was 0.18 eV off on average (13% of the gap). That passed our check. Against 9 measured levels in insulators, which are less surely assigned, HSE06 gave a value for 7, and was 0.54 eV off on average (8% of the insulator's calculated gap), mostly too low. That missed our marks, but beat predicting no change between like cases. Against 36 measured valence offsets at insulators, HSE06 was 0.73 eV off on average (36% of their size), mostly too low. That missed our marks, but beat predicting no change between like cases. HSE06's isotropic hyperfine couplings were a median of 22% from 9 measured ones. That missed our marks, but beat predicting no change between like cases. This stack's HSE06 barrier for holes from amorphous InGaZnO₄ into amorphous Al₂O₃, as a mean over its interfaces, is 1.21 eV (127%) under one laboratory's measurement, and has the opposite sign, so which side's band edge is the higher is probably wrong here. A 4×4 k-mesh moved r²SCAN's formation energies of seven defects by up to 0.03 eV (about 1%) in a stack on Si that is 12 Å wide, and a Si vacancy's by 0.18 eV (about 5%) in one of 11 Å. The search for forms had one round unless the method says two, and it can miss a lower one, above all in a glass. After one round, a harder search put some charge over 0.1 eV lower in r²SCAN in 18 of 70 random defects, by 0.55 eV on average (19% of those formation energies) and up to 1.3. After two, a third round did so in 8 of 50 others, by 0.47 eV on average (23% of those formation energies) and up to 1.0. A state with fewer than two unpaired electrons had our DFT code's light search for lower electronic states, and its standard one lowered none of 180 such states. In 139 defects, VASP's r²SCAN levels on the same structures differed by 0.02 eV on average (0.8% of the first layer's HSE06 gap). In 73 cases drawn at random, a wider search from another seed found a passivated form over 0.1 eV lower in r²SCAN for 21, by up to 3.44 eV (74% of its binding energy). In 69 cases, VASP's r²SCAN binding energy on the same structures differed by 0.03 eV on average (0.5%).", "notes": ["The lone interstitial: In HSE06's charge −1 it brings the new bonds In21–O72, In39–O117, Al150–F271, Al154–O199, Al162–O239 and Al183–F271.", "In HSE06 the valence band of amorphous Al₂O₃ reaches into the gap of amorphous InGaZnO₄, to 0.35 eV, so a level or a Fermi level under that lies in that band.", "Bare: In HSE06 these atoms have left their sites in the clean stack, by up to 1.8 Å: in charge +2, +1 and 0, Al178. The energies and levels of such a charge include that rearrangement.", "Bare: In charge +2 the atoms ended in different forms in HSE06 and r²SCAN, so part of their difference is one of structure.", "Bare: In HSE06's charge +2, +1 and 0 the stack has rebonded well beyond the defect, and an atom over 5 Å away has moved by over 1 Å. Its energy and levels include that rearrangement.", "Bare: No vacancy was annealed. An ionic glass can close up around an ionised one, so charge +2 may reach lower forms, which would raise its levels. In two bulk cells of amorphous IGZO, anneals gained 0.5 to 0.9 eV, though much of that may have been the glass's own ageing.", "Bare: The defect may have further levels in its own layer's wider gap, since a charge whose orbital lies in the bands of amorphous InGaZnO₄ can't be kept on it here.", "Bare: At a level outside the gap of amorphous InGaZnO₄, one of the two charges would in time give its carrier to those bands. It stays at the defect here, since this thin cell's gap is wider or its own atoms hold it.", "With the passivant: In HSE06 these atoms have left their sites in the clean stack, by up to 1.6 Å: in charge +1, Al178. The energies and levels of such a charge include that rearrangement.", "With the passivant: In HSE06's charge +1 the stack has rebonded well beyond the defect, and an atom over 5 Å away has moved by over 1 Å. Its energy and levels include that rearrangement.", "With the passivant: Other charges were tried only in r²SCAN, which gave none that HSE06 took up. This cell can't show a shallow level.", "With the passivant: The defect may have further levels in its own layer's wider gap, since a charge whose orbital lies in the bands of amorphous InGaZnO₄ can't be kept on it here.", "Bare: In HSE06's charge +2, +1 and 0 the atoms that have moved or rebonded reach nearly or right across the cell, so that form may need its own periodic images. "], "conventions": "Edges, levels and orbitals count from each functional's own valence edge of amorphous InGaZnO₄, where that layer comes nearest to the bare defect, though a lone interstitial inside that layer counts from the edge at its own place. A built-in field makes that edge vary with depth, which moves any energy that changes the charge. A binding energy is what it takes to remove the passivant, and a reaction energy is negative where passivation gives energy off. An energy at an edge or at mid-gap has the Fermi level there in amorphous InGaZnO₄, and each defect in its lowest held charge. Atoms keep their numbers in the clean stack, added ones follow those, and z runs across the layers. Each near atom is at its periodic image nearest the defect, so a bond may cross the cell's edge. An IAO charge is an atom's charge in our DFT code's intrinsic atomic orbitals.", "band_edges_eV": {"HSE06": {"amorphous InGaZnO₄": {"valence": 0.0, "conduction": 2.62}, "amorphous Al₂O₃": {"valence": 0.35, "conduction": 5.78}}, "HISS": {"amorphous InGaZnO₄": {"valence": 0.0, "conduction": 3.55}, "amorphous Al₂O₃": {"valence": 0.28, "conduction": 6.79}}, "TASK": {"amorphous InGaZnO₄": {"valence": 0.0, "conduction": 2.47}, "amorphous Al₂O₃": {"valence": 0.25, "conduction": 6.36}}, "r²SCAN": {"amorphous InGaZnO₄": {"valence": 0.0, "conduction": 1.51}, "amorphous Al₂O₃": {"valence": 0.32, "conduction": 4.69}}}, "binding_energy_eV": {"against a free F atom": {"with both in charge +1": {"HSE06": 6.03, "HISS": 6.3, "r²SCAN": 6.13}, "at the valence edge": {"r²SCAN": 3.04}, "at mid-gap": {"HSE06": 3.26, "HISS": 3.3, "r²SCAN": 3.8}, "at the conduction edge": {"HSE06": 4.58, "HISS": 5.07, "r²SCAN": 4.55}}, "against interstitial F, as found at one place 4.2 Å into the amorphous Al₂O₃": {"at the valence edge, where HSE06 gives that the charge −1": {"HSE06": 0.8}, "at mid-gap, where HSE06 gives that the charge −1": {"HSE06": 0.8}, "at the conduction edge, where HSE06 gives that the charge −1": {"HSE06": 0.8}}}, "reaction_energy_at_mid-gap_eV": {"exchanging atoms with F₂ molecules": {"HSE06": -2.49, "HISS": -2.65, "r²SCAN": -2.94}}, "effect on the gap of amorphous InGaZnO₄": {"bare, it has the charge +2 across the gap, as a fixed charge or an ionised donor; with the passivant, it has the charge +1 across the gap, as a fixed charge or an ionised donor": ["HSE06", "HISS", "r²SCAN"]}, "lowest_held_charges_as_the_Fermi_level_rises_through_that_gap": {"bare": {"HSE06": ["+2"], "HISS": ["+2"], "TASK": ["+2", "0"], "r²SCAN": ["+2"]}, "passivated": {"HSE06": ["+1"], "HISS": ["+1"], "r²SCAN": ["+1"]}}, "charge_transition_levels_eV": {"bare": {"+2/+1, which are never the lowest together in HSE06": {"HSE06": 4.08, "HISS": 4.78, "TASK": 3.06, "r²SCAN": 3.09}, "+2/0": {"HSE06": 3.22, "HISS": 3.86, "TASK": 2.36, "r²SCAN": 2.3}, "+1/0, which are never the lowest together in HSE06": {"HSE06": 2.37, "HISS": 2.94, "TASK": 1.67, "r²SCAN": 1.51}}, "passivated": "No deep level was found."}, "agreement_of_the_functionals": {"spread_of_the_binding_energy_at_mid-gap": "0.54 eV, or 17% of HSE06's binding energy", "all_give_the_reaction_with_the_elements_one_sign": true, "all_give_one_effect_on_the_gap": true}, "bare_at_mid-gap_in_HSE06": [{"charge": "+2", "net_spin_moment_mu_B": 0, "atoms": [{"atom": "Al178", "bonds_angstrom": {"O264": 1.693, "O262": 1.743, "O259": 1.784, "O260": 1.801}, "bond_angles_degrees": [96.7, 97.4, 103.1, 113.6, 120.4, 121.5], "iao_charge": 1.33, "iao_charge_in_the_clean_stack": 1.35}, {"atom": "Al164", "bonds_angstrom": {"O137": 1.738, "O240": 1.765, "O215": 1.798, "O202": 1.97}, "bond_angles_degrees": [84.2, 106.4, 108.8, 112.0, 120.4, 124.7], "iao_charge": 1.38, "iao_charge_in_the_clean_stack": 1.37}, {"atom": "Ga11", "bonds_angstrom": {"O193": 1.834, "O106": 1.84, "O264": 1.858, "O216": 1.87}, "bond_angles_degrees": [84.0, 89.2, 111.6, 113.4, 120.7, 141.5], "iao_charge": 1.13, "iao_charge_in_the_clean_stack": 1.11}, {"atom": "Ga12", "bonds_angstrom": {"O74": 1.836, "O83": 1.848, "O268": 1.917, "O119": 1.925}, "bond_angles_degrees": [85.6, 87.9, 97.0, 115.5, 135.5, 139.1], "iao_charge": 1.15, "iao_charge_in_the_clean_stack": 1.11}, {"atom": "O259", "bonds_angstrom": {"Al178": 1.784, "Al168": 1.817, "Al180": 1.858}, "bond_angles_degrees": [96.8, 125.6, 134.0], "iao_charge": -0.89, "iao_charge_in_the_clean_stack": -0.88}, {"atom": "Ga14", "bonds_angstrom": {"O84": 1.841, "O266": 1.9, "O260": 1.919, "O138": 1.99, "O62": 2.28}, "iao_charge": 1.1, "iao_charge_in_the_clean_stack": 1.07}, {"atom": "O264", "bonds_angstrom": {"Al178": 1.693, "Ga11": 1.858, "Zn44": 2.12}, "bond_angles_degrees": [92.8, 111.2, 150.9], "iao_charge": -0.94, "iao_charge_in_the_clean_stack": -0.95}, {"atom": "In25", "bonds_angstrom": {"O106": 2.062, "O225": 2.131, "O117": 2.148, "O229": 2.176, "O134": 2.321}, "iao_charge": 1.3, "iao_charge_in_the_clean_stack": 1.31}], "distances_across_the_defect_angstrom": {"Al178–Ga11": 3.44, "Al164–Ga11": 4.63, "Al178–Al164": 5.71}, "new_bonds_angstrom": {"Ga11–O264": 1.86, "Ga14–O62": 2.28, "Ga14–O266": 1.9, "In25–O134": 2.32, "Zn44–O104": 2.25, "Zn59–O130": 2.07, "O105–Al153": 1.9, "O113–Al149": 1.99, "O122–Al146": 1.8, "O122–Al157": 1.89, "Al164–O202": 1.97, "Al178–O259": 1.78, "Al178–O260": 1.8}, "broken_bonds_angstrom": {"Ga12–O259": 2.57, "Ga14–O264": 3.78, "In25–O122": 3.29, "In38–O241": 3.1, "Zn59–O266": 3.71, "O98–Al154": 2.91, "O113–Al146": 3.79, "O122–Al178": 3.7, "Al157–O260": 3.11}, "largest_move_of_a_host_atom_angstrom": {"within 5 Å": 1.85, "beyond": 1.48}, "included_correction_for_periodic_images_eV": 0.37}], "passivated_in_HSE06": [{"charge": "+1", "net_spin_moment_mu_B": 0, "atoms": [{"atom": "F271", "bonds_angstrom": {"Al178": 1.812, "Ga11": 1.907}, "bond_angles_degrees": [120.0], "iao_charge": -0.48}, {"atom": "Ga12", "bonds_angstrom": {"O74": 1.828, "O83": 1.862, "O268": 1.898, "O119": 1.958}, "bond_angles_degrees": [85.9, 87.4, 92.3, 119.8, 136.3, 139.2], "iao_charge": 1.14, "iao_charge_in_the_clean_stack": 1.11}, {"atom": "O259", "bonds_angstrom": {"Al178": 1.798, "Al168": 1.821, "Al180": 1.9}, "bond_angles_degrees": [100.6, 125.9, 127.6], "iao_charge": -0.88, "iao_charge_in_the_clean_stack": -0.88}, {"atom": "In22", "bonds_angstrom": {"O231": 2.053, "O203": 2.088, "O131": 2.153, "O64": 2.168, "O77": 2.196}, "iao_charge": 1.25, "iao_charge_in_the_clean_stack": 1.23}, {"atom": "O65", "bonds_angstrom": {"Ga19": 1.816, "Zn46": 1.979, "In35": 2.249}, "bond_angles_degrees": [98.7, 122.6, 138.4], "iao_charge": -0.98, "iao_charge_in_the_clean_stack": -0.95}, {"atom": "In25", "bonds_angstrom": {"O106": 2.049, "O225": 2.125, "O229": 2.194, "O134": 2.279, "O117": 2.32, "O204": 2.338}, "iao_charge": 1.29, "iao_charge_in_the_clean_stack": 1.31}, {"atom": "O122", "bonds_angstrom": {"Al183": 1.793, "Al146": 1.796, "Al157": 1.913}, "bond_angles_degrees": [93.8, 121.7, 138.3], "iao_charge": -0.9, "iao_charge_in_the_clean_stack": -0.9}, {"atom": "In37", "bonds_angstrom": {"O203": 2.049, "O242": 2.118, "O261": 2.141, "O68": 2.214, "O218": 2.449}, "iao_charge": 1.21, "iao_charge_in_the_clean_stack": 1.18}], "new_bonds_angstrom": {"Ga11–F271": 1.91, "In21–O72": 2.37, "In25–O134": 2.28, "In25–O204": 2.34, "In37–O218": 2.45, "In39–O117": 2.34, "Zn44–O104": 2.07, "Zn59–O130": 2.26, "O105–Al153": 1.9, "O122–Al146": 1.8, "O122–Al157": 1.91, "Al164–O202": 1.99, "Al178–O259": 1.8, "Al178–O260": 2.13, "Al178–F271": 1.81}, "broken_bonds_angstrom": {"Ga12–O259": 2.45, "In22–O65": 3.08, "In25–O122": 3.28, "In37–O100": 2.76, "In38–O104": 2.66, "In39–O72": 3.23, "Zn59–O266": 3.63, "O98–Al154": 2.82, "O113–Al146": 3.73, "O122–Al178": 3.64, "Al157–O260": 3.1}, "largest_move_of_a_host_atom_angstrom": {"within 5 Å": 1.62, "beyond": 1.26}, "included_correction_for_periodic_images_eV": 0.17, "near_atoms_angstrom": {"F271": [0.0, 0.0, 0.0], "Al178": [-1.81, -0.02], "Ga11": [0.83, 1.03, -1.37], "O264": [1.11, -1.73, -1.46], "O262": [0.65, -2.03, 1.63], "O259": [-1.63, -2.22, 0.01], "O193": [0.05, 0.49, -2.89], "O216": [0.65, 2.77, -0.82], "O61": [-2.85, 0.43, 1.14], "O106": [2.63, 1.34, -1.27], "Al168": [-3.01, -1.17, 0.56], "O137": [-0.84, 1.67, 2.88], "Zn44": [-0.01, -1.45, -3.18], "O250": [-2.21, -1.47, 2.47], "O240": [-2.19, 2.87, 0.61], "Al147": [-0.74, -2.4, 2.69], "O199": [1.36, -0.09, 3.51], "O83": [-3.49, -0.9, -1.23], "O122": [3.24, -1.13, 1.74], "Al183": [2.87, 0.34, 2.71], "Al157": [2.27, -2.76, 1.99], "Ga12": [-2.94, -2.49, -2.03], "Al180": [-1.54, -4.11, 0.18], "O74": [-1.74, -2.44, -3.41], "In25": [4.49, 0.79, -0.6], "O225": [4.52, -1.33], "O268": [-2.11, -4.13, -1.56], "O204": [-4.46, 1.89, -0.87], "O134": [4.15, 3.02, -0.24], "Al146": [4.67, 1.03], "O229": [5.4, 1.18, 1.36], "O117": [5.18, 0.69, -2.82], "O119": [-4.66, -3.36, -1.68], "O261": [3.36, -0.26, -6.64], "O218": [-5.14, 0.3, -5.9], "O64": [1.67, 0.21, -9.04], "O68": [-4.02, -1.01, -8.42], "O242": [4.7, 1.87, -8.02], "In37": [4.93, -0.23, -8.1], "O203": [3.88, -1.55, -9.27], "In22": [2.62, -0.76, -10.74], "O231": [1.16, -2.21, -10.8], "Zn46": [1.85, 11.06], "O131": [2.13, 1.25, -11.31], "In35": [-0.6, -1.75, -11.78], "O65": [0.62, -0.32, 12.61], "Ga19": [0.81, 1.43, -12.6], "O77": [3.86, -1.16, -12.5]}}], "higher_forms_with_the_passivant": {"charge +1": {"r²SCAN": [{"eV_higher": 0.5, "net_spin_moment_mu_B": 0, "new_bonds_angstrom": {"Ga11–F271": 1.94, "O82–Al176": 2.0, "O105–Al153": 1.91, "Al163–O254": 2.28, "Al178–F271": 1.74}, "broken_bonds_angstrom": {"In40–O105": 2.81, "O82–Al149": 2.57}}, {"eV_higher": 0.62, "net_spin_moment_mu_B": 0, "new_bonds_angstrom": {"Al164–F271": 1.96, "Al178–F271": 1.83}}, {"eV_higher": 1.03, "net_spin_moment_mu_B": 0, "new_bonds_angstrom": {"Ga11–F271": 1.9, "O98–Al182": 1.99, "O115–Al178": 1.92, "Al146–O213": 2.15, "Al157–O230": 2.11, "Al164–F271": 1.8, "Al192–O216": 1.94}, "broken_bonds_angstrom": {"O98–Al192": 2.44}}]}}, "charges_tried_and_not_held_with_the_passivant": {"r²SCAN": {"0": "an electron lay in the stack's own empty states, wholly or in part"}}, "run_times": ["r²SCAN relaxation in our DFT code, 63 runs (269 to 271 atoms): 71 to 705 s each on 16 vCPUs (AMD EPYC, Intel Xeon).", "search of the defect's forms with the learned potential PET-MAD, 6 runs (269 to 271 atoms): 228 to 638 s each on 16 vCPUs (AMD EPYC, Intel Xeon).", "r²SCAN single point with a search for lower states in our DFT code, 10 runs (269 to 271 atoms): 120 to 575 s each on 16 vCPUs (AMD EPYC, Intel Xeon).", "r²SCAN rough single points on the proposed forms in our DFT code, 15 runs (269 to 271 atoms): 99 to 200 s each on 16 vCPUs (AMD EPYC, Intel Xeon).", "relaxations with a learned potential, and not DFT, 10 runs (269 to 271 atoms): 10 to 18 s each on one shared H100.", "HSE06 relaxation in our DFT code, 6 runs (269 to 270 atoms): 16 to 32 s each on one H200.", "HSE06 single point with a search for lower states in our DFT code, 4 runs (269 to 270 atoms): 33 to 77 s each on one H200.", "HSE06 single point with a search for lower states in our DFT code (269 atoms): 37 s on one H100.", "HISS single point with a search for lower states in our DFT code, 2 runs (269 to 270 atoms): 60 to 63 s each on one H100.", "HISS single point with a search for lower states in our DFT code, 3 runs (269 to 270 atoms): 49 to 70 s each on one H200.", "TASK single point with a search for lower states in our DFT code, 4 runs (269 to 270 atoms): 129 to 219 s each on 16 vCPUs (AMD EPYC, Intel Xeon).", "HSE06 relaxation in our DFT code (271 atoms): 332 s on 16 vCPUs (AMD EPYC).", "HSE06 single point with a search for lower states in our DFT code (271 atoms): 622 s on 32 vCPUs (AMD EPYC)."]}